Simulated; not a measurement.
{"formula": "U3Si2C2", "space_group": "I4/mmm", "property": "orbital make-up of the electronic states", "method": {"name": "r²SCAN, with Löwdin's projections of the states", "program": "our DFT code", "known_error": "In our tests on 61 crystals, our DFT code and VASP agreed within 0.05 eV on a centre and 1 point on a share nine times in ten, but another choice of orbitals often changes a share by 10 to 60% of itself, and typically moves a centre by 0.1 eV, or by 0.3 for an early metal's d and 0.7 for a metal's p."}, "notes": ["Our DFT code projects the states on free atoms' orbitals, made orthogonal by Löwdin's method, and our own script averages over energy, so counts and shares are approximate.", "A shell's centre is the mean energy of the middle 80% of its filled states, over all its element's atoms, and its marks are the means around their 10% and 90% points. Its count includes its share of the bonds, so a formally empty shell has one too.", "Energies are from the Fermi level, and states are counted down to −12 eV, or −17 for U 6d, Si 3p and C 2p. A shell may have gaps between its marks, so its centre is a mean and needn't be a level. Weight in a distant band can pull a mark far out, and the centre too.", "In reality the 5f states of U are much changed by spin–orbit coupling and by correlation, which are left out, so their figures are only a rough guide.", "Densities of states are of both spins, and are converged to about 5%, except beside narrow peaks and in dips. Those at the Fermi level are averaged over about 0.1 eV, so beside a steep edge they take in its tail.", "The rest of the states lies in shells that aren't named, such as most elements' outer s, or in no orbital, as between the atoms. Most metals' empty p shells aren't projected on, so their neighbours' counts and shares take in part of that weight.", "The d shell of U is wide enough to take in part of the neighbours' states, so its weight in the filled states and at the Fermi level can be too high.", "The remaining notes are on the crystal's structure and ground state.", "A partly filled 5f shell has several states in r²SCAN, and a calculation can end in one that is up to 0.1 eV per atom above the lowest, with another gap and another ranking of the magnetic orders. In our tests, r²SCAN's volumes for metals with moments on uranium ran from 4% too small to 7% too large. In our tests against measurement, r²SCAN bound uranium's carbides too weakly, by 0.05 to 0.3 eV per atom, and most where they have least carbon.", "DFT can miss strong correlation in the 5f bands of uranium, so the real states at the Fermi level may be quite different.", "r²SCAN can give a metal moments that are too large, or that the real one lacks, and can choose the wrong order."], "caution": "The crystal's structure or ground state is in some doubt; see the notes after the results.", "structure": {"cell": {"a": 3.637, "c": 18.007}, "sites": [["U", "2a", 0, 0, 0], ["U", "4e", 0, 0, 0.1793], ["Si", "4e", 0, 0, 0.41], ["C", "4e", 0, 0, 0.3049]], "relaxed_in": "r²SCAN", "starting_structure": "a calculated one from the Materials Project"}, "values": {"filled_shells": {"U 6d": {"electrons_per_atom": 2.6, "centre_eV": -3.51, "lower_mark_eV": null, "upper_mark_eV": -0.9}, "U 5f": {"electrons_per_atom": 2.9, "centre_eV": -0.93, "lower_mark_eV": -2.9, "upper_mark_eV": -0.2}, "Si 3p": {"electrons_per_atom": 2.3, "centre_eV": -3.14, "lower_mark_eV": -7.2, "upper_mark_eV": -1.0}, "C 2p": {"electrons_per_atom": 3.0, "centre_eV": -3.09, "lower_mark_eV": -6.0, "upper_mark_eV": -1.5}}, "states_at_the_fermi_level_per_eV_per_atom": 0.55, "mean_states_per_eV_per_atom_in_ranges_from_the_fermi_level": {"−1.5 to 0 eV": 0.97, "−0.3 to 0 eV": 0.82, "0 to 0.3 eV": 0.64, "0 to 1.5 eV": 1.63}, "shares_at_the_fermi_level_percent": {"U 5f": 76, "U 6d": 15, "Si 3p": 5, "C 2p": 3, "the rest": 2}, "states_at_the_fermi_level_per_eV_per_atom_of_its_element": {"U 6d": 0.19, "U 5f": 0.97, "Si 3p": 0.089, "C 2p": 0.051}}, "ground_state": {"method": "r²SCAN", "program": "our DFT code", "energy_above_hull_meV_per_atom": 0, "magnetic_order": "ferrimagnetic"}, "notes_on_the_results": {"notes": ["Part of U 6d lies far down, among the s bands, which pull its lower mark down to −9.0 eV, so that isn't given as a value.", "Within 1.5 eV of the Fermi level the density of states, per eV and atom and averaged over about 0.1 eV, is highest (2.64) at +1.10 eV. Within 1.5 eV of the Fermi level it is lowest (0.55) at the Fermi level.", "The remaining notes are on the crystal's structure and ground state.", "The ground state's moments on uranium are the spins alone, without the orbital moments that spin–orbit coupling brings. The real moments on uranium, and their order, may be quite different, and in many such metals they vanish.", "A distortion to a lower symmetry strains the crystal by up to 2.0%, which is averaged out in the structure that is given.", "Spin–orbit coupling takes the ground state's density of states at the Fermi level from 0.55 to 0.71 per eV per atom. So large a change may come from a sharp peak, and is then unreliable."]}, "run_times": {"this_property": ["Our DFT code, r²SCAN single point with density of states (14 atoms, 500 k-points, 3,249-point k-mesh for the density of states, spin-polarised): 3.8 min on 16 vCPUs (AMD EPYC)."]}}